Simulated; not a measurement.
{"formula": "Nb3Br8", "space_group": "R-3m", "property": "relaxed structure and ground state", "method": {"name": "SCAN", "program": "VASP 6.6.1", "in_general": "The crystal is relaxed with density functional theory in VASP, a plane-wave PAW code, using SCAN, a meta-GGA functional, with spin. DFT starts from a learned potential's guess (PET-MAD or PET-OMat) where that lies near the starting structure, and from the starting structure too where the guess goes far. A few collinear magnetic orders are tried wherever a moment survives, and the relaxation keeps the starting symmetry unless such an order lowers it. All this is at 0 K, for perfectly ordered crystals, without zero-point energy, spin–orbit coupling, a Hubbard U or long-range dispersion forces. VASP gives the energies, forces and stresses, and our own optimiser moves the atoms and the cell, with the stress corrected for the finite cutoff."}, "structure": {"cell": {"a": 7.123, "c": 40.286}, "sites": [["Nb", "18h", 0.1338, 0.8662, 0.415], ["Br", "6c", 0, 0, 0.2166], ["Br", "6c", 0, 0, 0.3661], ["Br", "18h", 0.1643, 0.8357, 0.9537], ["Br", "18h", 0.1654, 0.8346, 0.5414]], "relaxed_in": "SCAN", "starting_structure": "a measured one from the Crystallography Open Database", "before_relaxation": {"space_group": "R-3m", "cell": {"a": 7.08, "c": 38.975}, "sites": [["Nb", "18h", 0.1357, 0.8643, 0.4159], ["Br", "6c", 0, 0, 0.2152], ["Br", "6c", 0, 0, 0.3648], ["Br", "18h", 0.163, 0.837, 0.9545], ["Br", "18h", 0.1663, 0.8337, 0.5398]]}}, "values": {"volume_Å3_per_atom": 26.82, "density_g_per_cm3": 5.17, "formation_energy_eV_per_atom": -1.091, "band_gap_eV": 0.62, "least_direct_gap_eV": 0.69, "magnetic_order": "antiferromagnetic", "net_spin_moment_μB_per_formula_unit": 0.0, "largest_atomic_spin_moment_μB": 0.18}, "measured": ["Measured at an unlisted temperature: a = 7.080 Å and c = 38.975 Å (Journal of the Less-Common Metals 11, 31, 1966; COD 1539108). The relaxed volume is 4.6% larger. In the measured cell, the relaxed fractional coordinates put every atom within 0.07 Å of its measured place."], "notes_on_the_results": {"notes": ["Relaxed Nb₃Br₈: space group R-3m, 22 atoms in the primitive cell, 26.82 Å³ per atom, 5.17 g/cm³", "Neighbours: Nb has 6 Br (3 at 2.57, 2 at 2.70 and 1 at 2.84 Å) and 2 Nb at 2.86 Å [NbBr₆ octahedron, uneven bonds, angles 79 to 111°]. Br1 has 3 Nb at 2.84 Å. Br2 has 3 Nb at 2.57 Å. Br3 has 2 Nb at 2.70 Å (104° apart). Br4 has 2 Nb at 2.57 Å (68° apart).", "The strongest bonds, judged by their lengths, form layers, and the shortest contact between those is Br–Br at 3.80 Å.", "Formation energy: −1.091 eV per atom, from bcc Nb (space group Im-3m) and solid Br₂ (space group Cmce).", "Magnetism: antiferromagnetic, with no net moment. Spins are parallel out to 6.21 Å, and opposed in all of the Nb–Nb pairs at 6.63 Å and in all at 7.04 Å. The spins form alternating (001) layers, 6.6 to 6.8 Å apart. The moments within atomic spheres, whose radii are about 0.4 of each atom's shortest bond and so grow with it, are Nb ±0.18 μB.", "This is the lowest state found from eight collinear starts. On the structure relaxed from parallel spins, rougher runs with fewer k-points give the states these energies in meV per Nb, by the share of Nb–Nb pairs that are opposed: this order (none at 4.26 Å, all at 6.64 Å, none at 7.12 Å and all at 7.14 Å), −7.1; none at 4.26 Å, all at 6.64 Å, none at 7.12 Å and none at 7.14 Å, −1.2; parallel, 0; 2/3 at 4.26 Å, 1/3 at 6.64 Å, 2/3 at 7.12 Å and none at 7.14 Å, +2.3. With each relaxed and with the full k-points, this state lies 7.6 meV per Nb below parallel spins. The list leaves out the state without moments, which lies at +19.9.", "Band gap (SCAN): 0.62 eV, indirect, from the zone-boundary point k = (0, 0, 1.5) to the zone-boundary point k = (0.5, 0, 0.5). The least direct gap is 0.69 eV, at a point near k = (0.09, 0.09, 1.5). Here k is in the reciprocal axes of the conventional cell."]}, "run_times": {"this_calculation": ["VASP, SCAN single point, 6 runs (22 atoms, light settings): from 4.4 min (25 k-points) to 47 min (32 k-points, spin-polarised) on 4 vCPUs (AMD EPYC), summing to 2.8 h.", "VASP, SCAN single point, 6 runs (spin-polarised): from 8.2 min (22 atoms, 25 k-points, light settings) to 1.7 h (22 atoms, 128 k-points) on 16 vCPUs (AMD EPYC), summing to 4.2 h.", "The learned potential PET-OMat, finite-difference Hessian to precondition DFT's relaxation, 3 runs (22 atoms): 7 to 11 s each on 4 vCPUs, summing to 28 s.", "VASP, SCAN relaxation, 3 runs (22 atoms, spin-polarised): from 21 min to 42 min (both of those: 49 k-points, 3 steps) on 16 vCPUs, summing to 1.7 h.", "VASP, SCAN single point with band energies (22 atoms, 49 k-points, bands at 87 k-points, spin-polarised): 49 min on 16 vCPUs (Intel Xeon).", "Together these used 119 vCPU-hours."]}}